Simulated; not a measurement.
{"formula": "Zr5CrSb2", "space_group": "I4/mcm", "property": "altermagnetism and spin splitting", "method": {"name": "r²SCAN", "program": "dft", "known_error": "Its classing of a given order agreed with a second analysis for all 137 antiferromagnets in our tests, so it is as sure as the calculated order and structure."}, "notes": ["The values leave out spin–orbit coupling.", "The remaining notes are on the crystal's structure and ground state.", "r²SCAN puts the magnetic metals Cr, Fe and Co too low in energy beside many of their compounds, so one that has been made can seem unstable, most of all where that element is among its competing phases.", "r²SCAN can give a metal moments that are too large, or that the real one lacks, and can choose the wrong order."], "values": {"is_altermagnet": false, "largest_spin_moment_within_a_sphere_μB": 2.84}, "structure": {"cell": {"a": 11.163, "c": 5.559}, "sites": [["Zr", "4b", 0, 0.5, 0.25], ["Zr", "16k", 0.0762, 0.2099, 0], ["Cr", "4a", 0, 0, 0.25], ["Sb", "8h", 0.1622, 0.6622, 0]], "relaxed_in": "r²SCAN", "starting_structure": "a calculated one from the Materials Project"}, "ground_state": {"method": "r²SCAN", "program": "dft", "energy_above_hull_meV_per_atom": 33, "magnetic_order": "antiferromagnetic"}, "notes_on_the_results": {"notes": ["In the calculated order, spins are opposed in all of the Cr–Cr pairs at 2.78 Å. The real crystal's pattern can be another.", "It isn't an altermagnet, since an inversion takes one spin's atoms to the other's, which makes the two spins' bands the same at every k-point. None of the orders that were searched is one."]}}